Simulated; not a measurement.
{"step": "CH3CHCH* → CH3CCH* + H*", "face": "PtSi(011)", "about": "Part of a network of reactions for the thermal atomic layer deposition of PtSi on itself. The slab was cut from the crystal at rev-vdW-DF2's lattice (a = 5.657, b = 3.626, c = 5.967 Å), and is 8.2 Å thick, with its lowest 50% of atoms held and Si outermost. In rev-vdW-DF2 it had the lowest surface energy of 37 endings of 9 low-index faces that aren't polar, each in its smallest cell, at chemical potentials midway between those of the film's equilibria with its two neighbouring solids. In rev-vdW-DF2's tests of this slab with Cl, CO and an adatom, a finer k-mesh than the energies' moved an energy of adsorption by up to 0.02 eV (1.4%), and more held layers by 0.11 eV (9.7%), where the percentages are of those energies' mean size.", "method": "Plane-wave PAW DFT in our DFT code. rev-vdW-DF2 made the structures and vibrations, from starts that learned potentials proposed, and r²SCAN+rVV10, optB88-vdW and RPBE are single points on those structures. optB88-vdW is close kin to rev-vdW-DF2, so their agreement shows little, and RPBE has no dispersion, so it binds large fragments too weakly. A star marks what is adsorbed. Each fragment is alone in its cell on a clean face, where a film that grows is crowded and rough. Energies are electronic, with no zero-point energy unless they say so. The slab is Pt48Si48, with its lowest 48 atoms held, in a cell of 1.58 nm² by 25 Å, with a dipole correction. Its k-mesh is 2×2 shifted for structures and 2×2 shifted for energies, which are extrapolated from a Gaussian smearing of 0.2 eV. Each energy had a search for lower electronic states. rev-vdW-DF2's also tested for a magnet, and the other methods have spin only where it found one. Wavenumbers are with the slab held still, so by the reduced mass the stretch of a bond to one of its atoms is too low, by up to about half where that atom is much the lighter. Reactants and products are each at their lowest found, and apart, from runs that aren't among those timed here. Atoms count as bonded within 1.22 times the sum of their covalent radii plus 0.1 Å, and hollows of different stacking aren't told apart.", "search": "The learned potential PET-MAD began 18 scans and 40 guesses with the bonds half made, and refined the lowest, which it also tried at 24 other places. Another learned potential climbed from 32 copies of the lowest tops. DFT tried 4 of the lowest paths, and a lower one may exist. Moves between sites and conformers are taken to be faster than the step. One calculator jumped between all these structures, which is the likely cause of any warning on its trajectory's energy.", "known_errors": ["Against 15 barriers of small molecules on Ru, Rh, Ir and NiAl, derived from measurements (three are those of functionals that match molecular beams, one of them RPBE), the mean absolute error was 0.41 eV (46% of the mean size) in rev-vdW-DF2, 0.50 (55%) in r²SCAN+rVV10, 0.35 (39%) in optB88-vdW and 0.16 (18%) in RPBE. On average rev-vdW-DF2 put the 7 from the gas 0.56 eV (77%) too low, the 5 splittings on the surface 0.29 eV (31%) too low and the 3 recombinations 0.28 eV (22%) too high. In rev-vdW-DF2, 29 differences between them of over 0.2 eV (0.87 on average) were 58% off, and 86% had the right sign. So rev-vdW-DF2 missed our pass mark (0.2 eV and 25%, with differences under 50% off and 85% right in sign). RPBE met it. Trends between faces are barely tested. No measured case had a halogen, a precursor or a large ligand, or was on Mo or a silicide.", "A random 162 steps were searched again on PET-MAD alone, about three times as hard and from another seed. In rev-vdW-DF2 its top was over 0.1 eV lower (about 14% of a typical barrier) in 24, and that much higher in 11. Only 10 of the lower ones were converged saddles that lead to the products, and those were at most 0.5 eV lower.", "As a test of the program alone, VASP made r²SCAN+rVV10 single points on the same structures for 1099 steps of smaller fragments without spin. Its barriers differed from our DFT code's by a mean 0.004 eV (0.6% of their mean size), and by at most 0.03."], "outcome": "The top is a saddle that was converged on DFT's forces, with a negative curvature along its mode. DFT relaxations from its two sides gave the structures before and after it. Those could stop at 0.05 eV/Å, so either may be a shelf and no true minimum.", "top_above_the_reactants_eV": {"rev-vdW-DF2": 1.45, "r²SCAN+rVV10": 1.48, "optB88-vdW": 1.56, "RPBE": 1.79, "range": "0.34 eV, 22% of their mean size (0.11 eV without RPBE)"}, "reaction_energy_eV": {"rev-vdW-DF2": -0.05, "r²SCAN+rVV10": -0.2, "optB88-vdW": -0.01, "RPBE": 0.03, "range": "0.23 eV, of values near zero (0.19 eV without RPBE)", "signs": "too near zero to tell"}, "rates": {"about": "By transition-state theory, at kT/h over the highest in free energy of the top and the two sides, with no tunnelling, diffusion or count of equivalent paths. Where two fragments meet, a constant is per site, and is to be multiplied by both coverages. The adsorbate's atoms vibrate harmonically on a rigid slab, with imaginary modes and those under 50 cm⁻¹ raised to that, which understates the entropy of what is loosely bound.", "°C": [200, 300, 400], "forward": {"rev-vdW-DF2_zero_point_change_to_the_top_eV": -0.17, "rev-vdW-DF2_prefactor_over_the_top_at_300_°C_per_s": "5.6e+11", "log10_rate_constant_per_s": {"rev-vdW-DF2": [-1.9, 0.5, 2.2], "r²SCAN+rVV10": [-2.2, 0.3, 2.0], "optB88-vdW": [-3.1, -0.5, 1.4], "RPBE": [-5.5, -2.4, -0.3], "range": [3.6, 2.9, 2.5], "range_without_RPBE": [1.2, 1.0, 0.8]}}, "backward": {"rev-vdW-DF2_zero_point_change_to_the_top_eV": -0.07, "rev-vdW-DF2_prefactor_over_the_top_at_300_°C_per_s": "4.1e+12", "log10_rate_constant_per_s": {"rev-vdW-DF2": [-2.6, 0.1, 2.0], "r²SCAN+rVV10": [-4.6, -1.5, 0.6], "optB88-vdW": [-3.4, -0.6, 1.4], "RPBE": [-5.3, -2.2, 0.1], "range": [2.7, 2.3, 1.9], "range_without_RPBE": [2.0, 1.6, 1.4]}}}, "in_rev-vdW-DF2": {"apart": {"CH3CHCH*": "C to 1 Si", "CH3CCH*": "C to 1 Si (×2)", "H*": "H to 1 Si"}, "along_the_path": {"before": {"eV_against_the_top_on_the_structures_mesh": -1.39, "parting_C3–H4_Å": 1.1, "bonded": "C to 1 Si"}, "top": {"eV_against_the_top_on_the_structures_mesh": 0.0, "parting_C3–H4_Å": 1.38, "bonded": "C to 1 Si; C to 1 Pt; H to 1 Si"}, "after": {"eV_against_the_top_on_the_structures_mesh": -1.02, "parting_C3–H4_Å": 3.0, "bonded": "C to 1 Si; C to 1 Pt; H to 1 Si"}}, "at_the_top": {"bonds_to_the_slab_Å": {"C1–Si(s)": [1.82], "C3–Pt(s)": [2.28], "H4–Si(s)": [1.69]}, "own_bonds_Å": {"C1–H2": 1.1, "C1–C3": 1.39, "C3–H4": 1.38, "C3–C5": 1.5, "C5–H6": 1.1, "C5–H7": 1.1, "C5–H8": 1.1}, "bader_charge_e": -0.99, "bader_charges_e": {"C1": -0.78, "H2": 0.05, "C3": -0.15, "H4": -0.19, "C5": 0.03, "H6": 0.02, "H7": 0.01, "H8": 0.01}, "work_function_eV": {"clean": 5.07, "with_it": 4.79}, "d_band_centre_of_the_bonded_atoms_when_clean_eV": -3.52, "largest_move_of_a_slab_atom_Å": 0.09, "wavenumbers_cm-1": "842i 121 145 191 208 270 364 438 661 691 927 936 998 1012 1127 1303 1339 1406 1417 1449 2913 2973 3001 3013", "structure_Å": "C1 0.00 0.00 1.54; H2 0.45 0.35 2.48; C3 -0.43 -1.31 1.34; H4 -1.80 -1.38 1.40; C5 -0.02 -2.46 2.22; H6 1.03 -2.73 2.01; H7 -0.08 -2.17 3.29; H8 -0.64 -3.35 2.06; Si(s) -0.23 0.88 -0.04; Pt(s) -0.42 -1.50 -0.93; Si(s) -2.71 -1.64 0.00"}}, "run_times": ["a search for a fragment's poses with the learned potential PET-MAD (104 atoms): 661 s on 16 vCPUs (AMD EPYC).", "a search for a step's saddles with the learned potential PET-MAD (104 atoms): 787 s on 16 vCPUs (Intel Xeon).", "rev-vdW-DF2 search for a saddle and its ends in our DFT code, with the learned potential PET-MAD choosing the steps, 2 runs (104 atoms): 932 to 1,400 s each on 16 vCPUs (AMD EPYC).", "rev-vdW-DF2 relaxation of a slab in our DFT code (96 atoms): 43 s on 16 vCPUs (AMD EPYC).", "rev-vdW-DF2 single point on a slab in our DFT code, with a search for lower electronic states, 3 runs (96 to 104 atoms): 25 to 403 s each on 16 vCPUs (AMD EPYC, Intel Xeon).", "r²SCAN+rVV10 single point on a slab in our DFT code, with a search for lower electronic states, 2 runs (96 to 104 atoms): 137 to 174 s each on 16 vCPUs (AMD EPYC).", "optB88-vdW single point on a slab in our DFT code, with a search for lower electronic states, 2 runs (96 to 104 atoms): 42 to 75 s each on 16 vCPUs (AMD EPYC, Intel Xeon).", "RPBE single point on a slab in our DFT code, with a search for lower electronic states, 2 runs (96 to 104 atoms): 25 to 42 s each on 16 vCPUs (AMD EPYC).", "searches for saddles and their ends with a learned potential, and not DFT (104 atoms): 9 s on one shared H100.", "rev-vdW-DF2 force constants of an adsorbate by finite differences in our DFT code, 2 runs (104 atoms): 476 to 581 s each on 16 vCPUs (AMD EPYC)."]}